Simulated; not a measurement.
{"formula": "RbCuZrSe2S", "space_group": "Cmcm", "property": "effective masses", "method": {"name": "r²SCAN without spin–orbit coupling or phonons, as the bare bands' conductivity masses, averaged over each edge's carriers at 300 K", "program": "The DFT code and BoltzTraP2 26.3.1"}, "notes": ["A carrier's mass is the harmonic mean over directions.", "The distance to the next band is the least at one k-point, among the states within 0.1 eV of the edge.", "The remaining notes are on the crystal's structure and ground state.", "r²SCAN puts Cu's and Ag's filled d levels too high, so such a compound's gap is typically 0.6 to 1.1 eV too narrow, and can close."], "caution": "Some of these results are doubtful; see the notes after them.", "values": {"electron_mass_mₑ": 0.73, "electron_masses_by_direction_mₑ": {"along a": 0.26, "along b": 6.2, "along c": 6.7}, "electron_density_of_states_mass_mₑ": 2.0, "effective_density_of_conduction_states_at_300_K_per_cm3": 7e+19, "conduction_bottom_at": "Γ", "distance_to_the_next_conduction_band_eV": 0.0, "hole_mass_mₑ": 0.57, "hole_masses_by_direction_mₑ": {"along a": 0.25, "along c": 0.85, "along b": 8.9}, "hole_density_of_states_mass_mₑ": 1.0, "effective_density_of_valence_states_at_300_K_per_cm3": 2.6e+19, "valence_top_at": "Γ", "distance_to_the_next_valence_band_eV": 0.28}, "structure": {"cell": {"a": 3.869, "b": 15.095, "c": 9.983}, "sites": [["Rb", "4c", 0, 0.2635, 0.25], ["Cu", "4c", 0, 0.5325, 0.25], ["Zr", "4a", 0, 0, 0], ["Se", "8f", 0, 0.3783, 0.5502], ["S", "4c", 0, 0.9468, 0.25]], "relaxed_in": "r²SCAN", "starting_structure": "a calculated one from the Open Quantum Materials Database"}, "ground_state": {"method": "r²SCAN", "program": "dft", "energy_above_hull_meV_per_atom": 0, "magnetic_order": "none"}, "notes_on_the_results": {"notes": ["The gap of these bands, 0.63 eV, is well under HSE06's with spin–orbit coupling, 1.18, so a light band's mass is probably too light."], "on_the_method": {"known_error": "These bands' gap is far from HSE06's, which our tests don't cover, and a light band's mass can then be off by a factor of two or more."}}, "run_times": {"this_property": ["r²SCAN single point with band energies, 5 runs (12 atoms, 80 k-points): from 9 s (bands at 246 k-points) to 46 s (bands at 320 k-points) on 16 vCPUs, summing to 1.9 min.", "BoltzTraP2, band interpolation and Boltzmann transport (12 atoms, 4 bands, 424 irreducible k-points): 4 s on 4 vCPUs (Intel Xeon).", "Together these used 30 vCPU-minutes."]}}